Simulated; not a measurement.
{"material": "amorphous Si₇₇La₁₃K₁₀ oxide", "family": "silicate glasses and oxynitrides", "design": {"base": "Si", "second": "La", "second_percent": 13, "third": "K", "third_percent": 10, "fourth": null, "fourth_percent": 0, "nitrogen": 0}, "nominal_atomic_percent": {"K": 3.59, "La": 4.67, "O": 64.09, "Si": 27.65}, "method": "One cell of this glass, which learned potentials quenched from the melt and DFT then relaxed. One cell's values scatter about the glass's. Springs kept the hot anions from pairing. So fast a quench leaves more disorder than a real glass has, and the composition may really crystallise or unmix. VASP then calculated the cells in r²SCAN+rVV10 at one k-point, without spin. A cell counts as relaxed if no force is over 0.15 eV/Å. A learned potential proposes how the ions follow a strain or a field, and directions in which it slides are pinned. That can leave one cell's modulus a fifth too high. The moduli are Voigt's averages, an upper bound. Neighbours are counted within 1.32 times the cation's usual distance to its three nearest anions, and their means are over the cations. The mean bond length averages each kind of bond's median. The formation energy is from the elements' crystals and molecules, whose runs had their own cutoff and k-meshes, with no correction. The electrons' responses are plain r²SCAN's. The spectrum is of independent electrons on a finer mesh, with the empty bands raised by HSE06's shift. Tauc's line is fitted where α is 30,000 to 200,000 per cm, and no gap is given where it ends well below the cells' lowest transitions. The index is at 633 nm, from ε∞ in a finite field, with that spectrum's dispersion.", "check_against_measurements": {"summary": "Against measurements on dense films and bulk glasses of oxides and oxynitrides, this method's mean error, and its root-mean-square error in a change, were: density 1% low and 5% (45 cases); Young's modulus 18% low and 21% (29 cases); index 1% high and 3% (34 cases); dielectric constant κ 3% low and 37% (76 cases); Tauc gap 13% low and 23% (31 cases, and 1 with no value). Over amorphous materials of all sorts, they were 1% high and 2% for 50 bond lengths, and 1% high and 13% for 53 coordination numbers. No formation energy or thermal conductivity was compared.", "properties": {"density": {"bar": "met", "least_change_taken_as_resolved": "12%"}, "Young's modulus": {"bar": "missed, with an error in a change of 21% (23% among films), against a bar of 11% and 64% for predicting no change", "least_change_taken_as_resolved": "26%"}, "refractive index": {"bar": "missed, with an error in a change of 4.1% among films, against a bar of 3.5% and 19% for predicting no change", "least_change_taken_as_resolved": "7%"}, "dielectric constant κ": {"bar": "missed, with an error in a change of 37% (45% among films), against a bar of 15% and 90% for predicting no change", "least_change_taken_as_resolved": "45%"}, "Tauc gap": {"bar": "missed, with an error in a change of 23%, against a bar of 9% and 39% for predicting no change", "least_change_taken_as_resolved": "26%"}, "mean bond length": {"bar": "missed, with an error in a change of 2.7% among films, against a bar of 2% and 22% for predicting no change", "least_change_taken_as_resolved": "4%"}, "mean coordination number": {"bar": "missed, with an error in a change of 13% (15% among films), against a bar of 10% and 69% for predicting no change", "least_change_taken_as_resolved": "17%"}}}, "atoms_in_the_cell": {"K": 3, "La": 5, "O": 63, "Si": 27}, "density_g_per_cm3": 2.956, "youngs_modulus_gpa": 52.814, "mean_coordination": 4.714, "mean_bond_length_angstrom": 2.027, "formation_energy_ev_per_atom": -3.075, "bulk_modulus_gpa": 31.328, "shear_modulus_gpa": 21.662, "failures": [], "structure_from_the_learned_potential": {"cubic_cell_side_angstrom": 11.35, "positions_angstrom": {"K": [[11.213, 9.114, 6.096], [3.866, 6.189, 8.187], [8.424, 10.404, 1.224]], "La": [[6.253, 9.664, 9.065], [1.415, 4.71, 4.661], [3.519, 11.07, 1.094], [0.613, 2.451, 1.862], [3.437, 5.307, 0.996]], "O": [[10.25, 3.71, 7.17], [3.752, 2.822, 7.917], [7.619, 1.922, 1.64], [8.226, 7.665, 5.765], [5.501, 3.936, 4.268], [2.356, 6.643, 5.904], [11.241, 8.039, 2.352], [10.188, 1.246, 8.607], [1.032, 9.046, 11.02], [1.682, 0.961, 11.334], [0.137, 6.129, 10.187], [3.121, 3.927, 3.002], [9.308, 6.146, 2.983], [3.68, 9.442, 10.793], [6.716, 7.443, 3.562], [10.748, 3.656, 9.686], [1.763, 8.569, 4.153], [1.467, 1.969, 8.715], [10.284, 10.506, 10.183], [5.976, 1.705, 8.531], [9.243, 7.351, 9.644], [9.065, 7.676, 0.905], [4.248, 0.077, 7.385], [7.05, 9.752, 4.788], [9.018, 8.682, 3.402], [8.09, 4.343, 4.52], [2.762, 6.923, 10.789], [6.292, 5.817, 5.929], [5.337, 4.38, 0.118], [1.962, 4.438, 9.229], [8.16, 10.718, 8.588], [1.086, 2.308, 4.298], [4.761, 6.958, 1.859], [6.52, 7.687, 7.842], [6.313, 4.347, 9.064], [7.918, 3.605, 11.074], [8.422, 0.975, 10.645], [1.803, 6.282, 2.775], [2.201, 0.168, 5.593], [3.634, 0.871, 9.694], [1.355, 10.812, 9.104], [8.4, 5.648, 7.33], [4.632, 10.774, 4.933], [10.839, 6.322, 7.685], [6.472, 0.428, 3.309], [7.275, 8.741, 10.748], [1.711, 3.83, 6.688], [3.73, 2.008, 4.64], [2.438, 8.619, 1.613], [1.179, 4.188, 0.351], [10.627, 3.937, 3.333], [10.277, 5.522, 5.322], [6.654, 3.318, 6.563], [10.041, 2.254, 0.841], [5.722, 0.283, 0.759], [8.329, 2.865, 8.565], [4.282, 7.755, 4.421], [5.297, 9.479, 2.776], [7.3, 6.096, 10.869], [3.126, 9.172, 6.349], [2.292, 0.574, 2.879], [0.026, 8.535, 8.74], [4.966, 2.266, 2.272]], "Si": [[3.523, 10.732, 6.091], [7.305, 6.76, 6.811], [10.738, 7.068, 9.122], [2.277, 1.261, 4.349], [0.324, 9.764, 9.784], [9.705, 7.569, 2.377], [2.176, 3.289, 8.073], [9.938, 2.856, 8.526], [8.545, 2.255, 0.343], [6.193, 1.264, 1.921], [8.186, 7.428, 10.887], [9.914, 5.27, 6.887], [6.683, 4.599, 10.681], [1.957, 0.838, 9.765], [0.657, 4.577, 10.244], [6.656, 4.35, 5.304], [6.807, 3.095, 8.16], [5.851, 10.464, 3.968], [9.531, 4.876, 3.963], [1.48, 7.831, 2.698], [2.889, 7.956, 5.217], [7.754, 8.35, 4.384], [2.543, 8.404, 11.28], [4.396, 1.408, 8.352], [9.225, 0.198, 9.445], [5.194, 7.819, 3.075], [4.341, 3.055, 3.562]]}}, "structure_relaxed_by_dft": {"cubic_cell_side_angstrom": 11.313, "positions_angstrom": {"K": [[11.172, 9.066, 6.05], [3.877, 6.164, 8.169], [8.296, 10.349, 1.218]], "La": [[6.156, 9.628, 9.063], [1.404, 4.698, 4.637], [3.53, 11.057, 1.08], [0.617, 2.422, 1.862], [3.429, 5.287, 0.989]], "O": [[10.207, 3.673, 7.116], [3.732, 2.827, 7.895], [7.596, 1.953, 1.65], [8.202, 7.634, 5.76], [5.476, 3.921, 4.225], [2.356, 6.604, 5.879], [11.236, 8.03, 2.328], [10.148, 1.226, 8.59], [1.055, 9.016, 10.97], [1.639, 0.946, 11.31], [0.126, 6.129, 10.19], [3.08, 3.889, 2.977], [9.299, 6.128, 2.947], [3.7, 9.434, 10.721], [6.726, 7.424, 3.526], [10.704, 3.666, 9.637], [1.794, 8.559, 4.14], [1.44, 1.982, 8.696], [10.245, 10.459, 10.161], [5.952, 1.712, 8.528], [9.197, 7.337, 9.6], [9.05, 7.68, 0.891], [4.221, 0.071, 7.406], [7.054, 9.73, 4.768], [9.03, 8.656, 3.406], [8.06, 4.325, 4.485], [2.803, 6.906, 10.727], [6.26, 5.799, 5.898], [5.312, 4.339, 0.115], [1.947, 4.448, 9.196], [8.096, 10.677, 8.576], [1.067, 2.269, 4.291], [4.747, 6.94, 1.845], [6.465, 7.651, 7.827], [6.292, 4.356, 9.023], [7.901, 3.602, 11.025], [8.384, 0.967, 10.627], [1.827, 6.278, 2.762], [2.197, 0.152, 5.604], [3.606, 0.901, 9.697], [1.347, 10.785, 9.059], [8.365, 5.617, 7.313], [4.641, 10.735, 4.962], [10.813, 6.276, 7.674], [6.439, 0.454, 3.311], [7.218, 8.714, 10.73], [1.686, 3.824, 6.66], [3.715, 1.998, 4.643], [2.464, 8.61, 1.59], [1.173, 4.164, 0.352], [10.603, 3.919, 3.319], [10.234, 5.52, 5.299], [6.622, 3.295, 6.526], [10.022, 2.252, 0.821], [5.738, 0.272, 0.748], [8.3, 2.85, 8.532], [4.305, 7.729, 4.423], [5.29, 9.459, 2.768], [7.274, 6.077, 10.854], [3.138, 9.118, 6.363], [2.307, 0.535, 2.887], [0.028, 8.506, 8.7], [4.914, 2.236, 2.245]], "Si": [[3.52, 10.681, 6.105], [7.268, 6.732, 6.798], [10.696, 7.047, 9.096], [2.269, 1.232, 4.353], [0.324, 9.732, 9.746], [9.7, 7.556, 2.356], [2.156, 3.294, 8.045], [9.906, 2.836, 8.487], [8.519, 2.256, 0.341], [6.178, 1.272, 1.91], [8.151, 7.415, 10.851], [9.879, 5.241, 6.865], [6.659, 4.587, 10.644], [1.928, 0.845, 9.739], [0.644, 4.576, 10.213], [6.626, 4.333, 5.271], [6.783, 3.092, 8.128], [5.842, 10.441, 3.967], [9.5, 4.862, 3.937], [1.506, 7.83, 2.682], [2.905, 7.921, 5.21], [7.754, 8.323, 4.372], [2.57, 8.387, 11.221], [4.376, 1.419, 8.35], [9.174, 0.183, 9.424], [5.196, 7.797, 3.061], [4.313, 3.03, 3.543]]}}, "run_times": ["melt and quench on the learned potential PET-MAD-S 1.6 (with VASP's single points, to correct its pressure), 6 runs (97 to 101 atoms): 6,607 to 11,699 s each on 4 vCPUs (AMD EPYC).", "r²SCAN+rVV10 relaxation in VASP, 6 runs (97 to 101 atoms): 301 to 1,239 s each on 16 vCPUs (AMD EPYC, Intel Xeon).", "r²SCAN response to a field in VASP, 4 runs (97 to 101 atoms): 1,589 to 2,912 s each on 16 vCPUs (AMD EPYC, Intel Xeon).", "r²SCAN+rVV10 force constants in VASP, 4 runs (97 to 101 atoms): 558 to 1,095 s each on 16 vCPUs (AMD EPYC, Intel Xeon).", "r²SCAN+rVV10 elastic constants in VASP, 6 runs (97 to 101 atoms): 804 to 1,981 s each on 16 vCPUs (AMD EPYC, Intel Xeon).", "HSE06 levels in VASP, 4 runs (97 to 101 atoms): 173 to 365 s each on 16 vCPUs (AMD EPYC, Intel Xeon).", "r²SCAN optical spectrum in VASP, 4 runs (97 to 101 atoms): 508 to 1,165 s each on 16 vCPUs (AMD EPYC, Intel Xeon).", "r²SCAN response to a field in VASP (again, by damped steps, as the Born charges had missed their sum rule) (97 atoms): 3,077 s on 16 vCPUs (AMD EPYC)."]}